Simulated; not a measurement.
{"formula": "Ca3IrAg2", "space_group": "Cmmm", "property": "electric field gradients and quadrupole couplings", "method": {"name": "r²SCAN", "program": "dft", "known_error": "In our tests on 74 crystals, 83 quadrupole couplings of various elements lay typically 10% from the measured ones, and within 25% four times in five, though small ones can be far off."}, "notes": ["Spin–orbit coupling is left out, which can move the gradients at and beside Ir. In our tests it moved some heavy elements' by next to nothing, and Bi's in Bi₂Se₃ by over half."], "caution": "Some of these results are doubtful; see the notes after them.", "values": {"sites": null}, "structure": {"cell": {"a": 5.013, "b": 15.035, "c": 7.301}, "sites": [["Ca", "4k", 0, 0, 0.2329], ["Ca", "8n", 0, 0.3263, 0.2251], ["Ir", "4i", 0, 0.1609, 0], ["Ag", "2b", 0.5, 0, 0], ["Ag", "2c", 0.5, 0, 0.5], ["Ag", "4j", 0, 0.1635, 0.5]], "relaxed_in": "r²SCAN", "starting_structure": "a calculated one from the Alexandria database"}, "ground_state": {"method": "r²SCAN", "program": "dft", "energy_above_hull_meV_per_atom": 69, "magnetic_order": "none"}, "notes_on_the_results": {"notes": ["The gradients are for atoms at rest. Vzz is the tensor's principal value of largest size, in 10²¹ V/m², and η its asymmetry. C_Q is the size of eQVzz/h, for ¹⁹¹Ir, which has spin 3/2 and Q = +816 mb (Stone, IAEA, INDC(NDS)-0833, 2021). A site's number counts its element's sites in the structure's order. None is given as a value, since a gradient at Ir didn't settle.", "The gradient at Ir didn't settle, since its Vzz of about +2.12 changes by 0.63 on a coarser mesh of k-points.", "Vzz at other sites: Ca1 +1.19 (with η = 0.94, so of unsure sign), Ca2 +0.79, Ag1 +5.22, Ag2 +1.05 (with η = 0.90, so of unsure sign), Ag3 −2.15. Vzz at Ag2 is unsure, since it changes much with the k-points.", "At another element's site that isn't called unsure, a coarser mesh of k-points may change the gradient by up to a quarter, or by 0.04 × 10²¹ V/m² where it is small."]}, "run_times": {"this_property": ["r²SCAN single point with electric field gradients, 2 runs (12 atoms, 800 eV cutoff): 43 s (320 k-points) and 69 s (648 k-points) on 16 vCPUs (Intel Xeon)."]}}